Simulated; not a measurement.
{"material": "amorphous La₀.₈Hf₀.₂O₁.₆ on InGaP₂", "family": "amorphous insulators on silicon, germanium and other cubic channels", "design": {"channel": "InGaP2", "host": "La", "guest": "Hf", "share": 0.2, "nitrogen": 0}, "what": "one cell of amorphous La₀.₈Hf₀.₂O₁.₆", "formula": "Hf7La28O56", "method": "Quenched from the melt with the learned potential PET-MAD, which also gave the vibrations, and relaxed with its cell in r²SCAN (our DFT code). The gap with vibrations is from one snapshot, so its difference from the gap at rest is noisy. A gap is at Γ. It passes over one filled level for every 20 anions, and up to as many empty ones that are spread over fewer than ten atoms. The optical permittivity is from r²SCAN in VASP.", "check_against_measurements": {"summary": "This method failed its check, against internal photoemission from one group on 12 channels and photoemission from seven groups on silicon. Between channels, a change in the insulator's conduction edge over the channel's valence edge was 0.68 eV off (root mean square), where 0.5 was allowed and predicting no change gives 0.70. A change of insulator was 0.69 eV off for electrons, against 0.64, and 0.87 for holes, against 0.92. Without silica, both were about twice as far off as predicting no change. Against internal photoemission, the conduction edges of insulators other than silica lay 0.5 eV too low on silicon, on average, and 0.5 eV too high on germanium. Barriers for holes were 0.7 eV too high on average, and Al₂O₃'s and HfO₂'s on silicon 0.9 to 2.3 eV too high. Nine of the alloy channels weren't compared, SiGe among them. The channel's gap, which the barrier for electrons subtracts, is unchecked, as are the density, the permittivity and the bonds.", "properties": {}}, "caveats": ["By our own rule, a cell is partly crystallised if its cations' strongest Bragg peak is over half a perfect crystal's. Glassy ones have 0.15 to 0.4 of it, and some lie between.", "The hybrid's gaps of these glasses can miss those of real films by about 2 eV either way. Silica's is 9.9 eV against a measured 8.9 (Afanas'ev and Stesmans, 2000)."], "quench_ps": 14.1, "partly_crystallised": false, "density_g_cm3": 6.618, "optical_permittivity_zz": 4.184, "gap_ev": {"r2scan": 3.982, "hse06": 4.992, "dielectric_dependent_pbe0": 5.632, "dielectric_dependent_pbe0_with_vibrations": 5.31}, "cations": {"Hf": {"anions_around": 5.571, "median_bond_angstrom": 2.073}, "La": {"anions_around": 6.5, "median_bond_angstrom": 2.462}}, "largest_force_left_ev_angstrom": 0.051, "structure_from_learned_potential": {"lattice_angstrom": [[11.446, 0.0, 0.0], [0.0, 11.446, 0.0], [0.0, 0.0, 11.446]], "sites_fractional": [["La", 0.4969, 0.5866, 0.3079], ["O", 0.2411, 0.3886, 0.5414], ["La", 0.1859, 0.9956, 0.2915], ["La", 0.825, 0.3207, 0.8467], ["O", 0.2005, 0.8327, 0.1585], ["Hf", 0.6992, 0.3049, 0.3705], ["La", 0.9292, 0.5116, 0.453], ["La", 0.9377, 0.0076, 0.7801], ["O", 0.9426, 0.2045, 0.7234], ["Hf", 0.6751, 0.5977, 0.892], ["O", 0.8459, 0.6715, 0.9429], ["O", 0.6449, 0.2184, 0.7714], ["La", 0.6139, 0.0816, 0.9431], ["La", 0.6436, 0.5273, 0.5994], ["O", 0.0997, 0.969, 0.9082], ["O", 0.5814, 0.2404, 0.2368], ["O", 0.2557, 0.451, 0.8252], ["La", 0.4182, 0.8619, 0.1126], ["O", 0.5267, 0.5052, 0.8701], ["O", 0.3159, 0.0649, 0.151], ["La", 0.1086, 0.322, 0.6817], ["O", 0.251, 0.3061, 0.022], ["Hf", 0.4237, 0.8123, 0.4793], ["O", 0.0786, 0.0235, 0.5858], ["O", 0.562, 0.6983, 0.4975], ["La", 0.2757, 0.5731, 0.6396], ["La", 0.4744, 0.818, 0.8049], ["O", 0.5188, 0.4662, 0.1369], ["La", 0.9352, 0.6286, 0.7429], ["La", 0.4342, 0.3225, 0.8007], ["O", 0.4529, 0.4496, 0.6392], ["Hf", 0.8973, 0.8273, 0.3073], ["O", 0.7764, 0.0434, 0.609], ["La", 0.2488, 0.0936, 0.9469], ["O", 0.646, 0.701, 0.7472], ["O", 0.6013, 0.9718, 0.7598], ["La", 0.1929, 0.657, 0.272], ["La", 0.9031, 0.5214, 0.1179], ["O", 0.7666, 0.4963, 0.766], ["La", 0.7236, 0.83, 0.5944], ["O", 0.5258, 0.9573, 0.5328], ["O", 0.9204, 0.8311, 0.6773], ["O", 0.7866, 0.3722, 0.5044], ["O", 0.4453, 0.1839, 0.6431], ["O", 0.5905, 0.7268, 0.9883], ["O", 0.8154, 0.6415, 0.5546], ["O", 0.0171, 0.319, 0.4965], ["O", 0.5098, 0.2621, 0.9993], ["O", 0.0497, 0.1522, 0.2917], ["O", 0.1258, 0.7129, 0.769], ["La", 0.3857, 0.554, 0.0044], ["Hf", 0.61, 0.1034, 0.6387], ["O", 0.0103, 0.4375, 0.8235], ["La", 0.9021, 0.1514, 0.1507], ["O", 0.3713, 0.6603, 0.173], ["O", 0.3464, 0.7848, 0.6455], ["O", 0.8091, 0.9918, 0.9368], ["O", 0.0508, 0.7942, 0.3788], ["O", 0.2884, 0.1643, 0.4083], ["O", 0.0441, 0.5042, 0.2827], ["O", 0.0715, 0.5847, 0.5773], ["La", 0.9198, 0.1417, 0.4998], ["O", 0.1326, 0.5656, 0.0431], ["O", 0.2405, 0.187, 0.7673], ["O", 0.9902, 0.3368, 0.0413], ["O", 0.4168, 0.9822, 0.9284], ["O", 0.9156, 0.9396, 0.182], ["O", 0.7509, 0.2225, 0.0244], ["O", 0.3361, 0.7419, 0.9415], ["O", 0.2677, 0.9089, 0.4586], ["O", 0.7399, 0.463, 0.0002], ["La", 0.7653, 0.835, 0.0495], ["La", 0.6136, 0.0176, 0.3302], ["O", 0.6088, 0.1852, 0.4722], ["O", 0.7701, 0.8946, 0.3987], ["O", 0.8379, 0.6952, 0.2174], ["La", 0.1507, 0.3275, 0.3501], ["La", 0.2875, 0.0676, 0.5898], ["La", 0.4231, 0.3199, 0.4799], ["La", 0.3866, 0.26, 0.1722], ["Hf", 0.1278, 0.4161, 0.9583], ["O", 0.4746, 0.8544, 0.3116], ["O", 0.3334, 0.4147, 0.3], ["O", 0.3272, 0.6601, 0.4293], ["O", 0.5799, 0.4351, 0.4113], ["Hf", 0.6441, 0.3483, 0.0978], ["O", 0.7982, 0.1564, 0.3248], ["O", 0.615, 0.9635, 0.1248], ["La", 0.1102, 0.8144, 0.5811], ["La", 0.1405, 0.7733, 0.9577], ["O", 0.7735, 0.3909, 0.2273]]}, "structure_after_r2scan": {"lattice_angstrom": [[11.51, -0.052, -0.161], [-0.052, 11.368, 0.058], [-0.161, 0.058, 11.575]], "sites_fractional": [["La", 0.4817, 0.5806, 0.3148], ["O", 0.2395, 0.3005, 0.541], ["La", 0.2101, 0.9955, 0.2881], ["La", 0.8257, 0.3209, 0.8549], ["O", 0.197, 0.8319, 0.1494], ["Hf", 0.7012, 0.3071, 0.3685], ["La", 0.9314, 0.5088, 0.4509], ["La", 0.9303, 0.01, 0.7834], ["O", 0.9423, 0.2102, 0.7296], ["Hf", 0.6762, 0.6001, 0.8863], ["O", 0.8463, 0.6748, 0.9377], ["O", 0.6491, 0.2183, 0.7744], ["La", 0.6146, 0.0849, 0.9477], ["La", 0.643, 0.5277, 0.5969], ["O", 0.1044, 0.9656, 0.8928], ["O", 0.5808, 0.2382, 0.2388], ["O", 0.2553, 0.4589, 0.8335], ["La", 0.4208, 0.8639, 0.1082], ["O", 0.523, 0.5122, 0.8642], ["O", 0.3238, 0.063, 0.1366], ["La", 0.0981, 0.3326, 0.679], ["O", 0.2443, 0.3054, 0.0299], ["Hf", 0.4198, 0.818, 0.481], ["O", 0.0695, 0.0302, 0.59], ["O", 0.5578, 0.7, 0.4857], ["La", 0.2752, 0.584, 0.6579], ["La", 0.4805, 0.8214, 0.8042], ["O", 0.5115, 0.4618, 0.1414], ["La", 0.9347, 0.6268, 0.7414], ["La", 0.4339, 0.3232, 0.7965], ["O", 0.4418, 0.4503, 0.6316], ["Hf", 0.8969, 0.825, 0.3097], ["O", 0.779, 0.043, 0.6146], ["La", 0.2511, 0.0942, 0.944], ["O", 0.6451, 0.7002, 0.7387], ["O", 0.6129, 0.973, 0.7691], ["La", 0.1899, 0.6572, 0.2638], ["La", 0.9022, 0.5196, 0.1192], ["O", 0.7636, 0.4952, 0.7667], ["La", 0.7245, 0.8291, 0.5894], ["O", 0.5409, 0.9489, 0.5385], ["O", 0.9205, 0.8319, 0.6816], ["O", 0.788, 0.3723, 0.5035], ["O", 0.4505, 0.1769, 0.6464], ["O", 0.5957, 0.7308, 0.9778], ["O", 0.8188, 0.6376, 0.5562], ["O", 0.012, 0.3167, 0.4872], ["O", 0.5088, 0.2648, 0.9971], ["O", 0.062, 0.1415, 0.2833], ["O", 0.131, 0.7121, 0.7571], ["La", 0.3886, 0.5541, 0.0014], ["Hf", 0.6133, 0.1007, 0.6438], ["O", 0.0063, 0.4406, 0.8304], ["La", 0.9012, 0.1438, 0.1488], ["O", 0.3725, 0.6642, 0.1686], ["O", 0.3554, 0.7741, 0.6461], ["O", 0.8204, 0.0072, 0.9529], ["O", 0.0472, 0.7829, 0.3862], ["O", 0.3133, 0.1651, 0.3641], ["O", 0.0428, 0.5021, 0.2827], ["O", 0.0754, 0.5415, 0.5946], ["La", 0.911, 0.1412, 0.5008], ["O", 0.1278, 0.5661, 0.0456], ["O", 0.2443, 0.2004, 0.7736], ["O", 0.9867, 0.3358, 0.0416], ["O", 0.421, 0.9847, 0.9243], ["O", 0.9148, 0.9353, 0.1848], ["O", 0.7477, 0.2271, 0.0331], ["O", 0.3369, 0.7421, 0.9339], ["O", 0.2665, 0.9237, 0.4797], ["O", 0.7323, 0.4668, 0.0017], ["La", 0.7703, 0.8355, 0.0487], ["La", 0.6108, 0.02, 0.3312], ["O", 0.6142, 0.1841, 0.4753], ["O", 0.7741, 0.8964, 0.3981], ["O", 0.8396, 0.6959, 0.2143], ["La", 0.1501, 0.318, 0.3485], ["La", 0.27, 0.0984, 0.5905], ["La", 0.4315, 0.3098, 0.4759], ["La", 0.3845, 0.2609, 0.177], ["Hf", 0.1246, 0.4162, 0.9625], ["O", 0.445, 0.884, 0.3156], ["O", 0.3311, 0.4226, 0.3138], ["O", 0.3174, 0.6726, 0.4248], ["O", 0.5819, 0.4333, 0.4125], ["Hf", 0.6401, 0.351, 0.0995], ["O", 0.7995, 0.1595, 0.3237], ["O", 0.6181, 0.9572, 0.1295], ["La", 0.1076, 0.8287, 0.582], ["La", 0.143, 0.7725, 0.9507], ["O", 0.7688, 0.399, 0.2309]]}, "run_times": ["r²SCAN and HSE06 on the channel's crystal in our DFT code (8 atoms): 85 s on 16 vCPUs (Intel Xeon).", "melt, quench and vibrations of the glass with PET-MAD, 6 runs (91 atoms): 1,328 to 1,493 s each on 4 vCPUs (AMD EPYC).", "r²SCAN relaxation of the glass in our DFT code, 6 runs (91 atoms): 168 to 348 s each on 16 vCPUs (AMD EPYC, Intel Xeon).", "levels of the glass in our DFT code, once with HSE06 and twice with dielectric-dependent PBE0, 6 runs (91 atoms): 283 to 843 s each on 16 vCPUs (AMD EPYC, Intel Xeon).", "melt and quench of the insulator on the channel with PET-MAD, 10 runs (217 atoms): 560 to 1,359 s each on 16 vCPUs (AMD EPYC, Intel Xeon).", "r²SCAN relaxation of the stack in our DFT code, 10 runs (217 atoms): 222 to 505 s each on 16 vCPUs (AMD EPYC, Intel Xeon)."]}